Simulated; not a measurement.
{"series": "Core levels after a step on bare Au(111): a precursor of Mo dissociates at its bond to Cl", "what_changes": "the rest of the precursor", "about": "These values are gathered from the members' own records, and the series may have further members that aren't given here. A pair of members is compared in the methods that have both. The methods disagree on it if two put it in opposite orders, each by more than any stated margin, and it's otherwise too close to tell if one is within that margin. Signs are counted likewise. A percentage is null where the mean size is within the margin. Agreement between methods doesn't show that they're right.", "quantities": [{"quantity": "Mo 3d5/2 binding energy from the Fermi level, in eV", "methods_and_checks": ["Plane-wave PAW DFT in VASP 6.6.1, as the difference of total energies with and without a core hole, corrected on a surface for the hole's periodic images. Each functional takes the same structure, which r²SCAN+rVV10 in our DFT code relaxed, mostly from a learned potential's proposal. Each element's binding energies are tied to one measured line, so the functionals' agreement on their size shows little, and it's their changes between members that test them. The runs have a frozen core, and on our test molecules r²SCAN's 2p shifts of Al, Si, P and S were on average 6 to 7% larger than all-electron PySCF's, by up to 0.6 eV, and some metals' were off by as large a share or more. A small shift whose initial- and final-state parts nearly cancel can be off by a larger one. A member with unlike atoms of an element gives the sort that its note names. Unless the quantity names an element, that atom can be of another element from one member to the next, as the one that binds comes first. Outside metals each face has its own zero, its vacuum level, so a change of binding energy between faces includes that of their potentials, and spectra wouldn't show it as it stands. Members can differ in their site and coverage, and their own records have the known errors."], "members": [{"member": "MoCl₅", "note": "3d5/2 of Mo in Cl4Mo, bonded to 4 Cl, and to 2 Au of the surface; its own record has a doubt; its sort is unchecked against measurements", "r²SCAN": 228.43, "RPBE": 228.46, "PBEsol": 228.48}, {"member": "MoO₂Cl₂", "note": "3d5/2 of Mo in ClMoO2, bonded to 2 O and Cl, and to 3 Au of the surface; its sort is unchecked against measurements", "r²SCAN": 229.93, "RPBE": 229.75, "PBEsol": 229.71}], "agreement": {"margin": 0.1, "all methods": {"on_each_member's_sign": {"agree": 2, "disagree": 0}, "on_each_pair's_order": {"agree": 1, "disagree": 0}}, "RPBE against r²SCAN": {"on_each_member's_sign": {"agree": 2, "disagree": 0}, "on_each_pair's_order": {"agree": 1, "disagree": 0}, "mean_difference": -0.075, "mean_absolute_difference_as_percent_of_the_mean_size": 0.0, "mean_absolute_difference_in_changes_between_members_as_percent_of_their_mean_size": 14.0}, "PBEsol against r²SCAN": {"on_each_member's_sign": {"agree": 2, "disagree": 0}, "on_each_pair's_order": {"agree": 1, "disagree": 0}, "mean_difference": -0.085, "mean_absolute_difference_as_percent_of_the_mean_size": 0.1, "mean_absolute_difference_in_changes_between_members_as_percent_of_their_mean_size": 18.0}}}, {"quantity": "Cl 2p3/2 binding energy from the Fermi level, in eV", "methods_and_checks": ["Plane-wave PAW DFT in VASP 6.6.1, as the difference of total energies with and without a core hole, corrected on a surface for the hole's periodic images. Each functional takes the same structure, which r²SCAN+rVV10 in our DFT code relaxed, mostly from a learned potential's proposal. Each element's binding energies are tied to one measured line, so the functionals' agreement on their size shows little, and it's their changes between members that test them. The runs have a frozen core, and on our test molecules r²SCAN's 2p shifts of Al, Si, P and S were on average 6 to 7% larger than all-electron PySCF's, by up to 0.6 eV, and some metals' were off by as large a share or more. A small shift whose initial- and final-state parts nearly cancel can be off by a larger one. A member with unlike atoms of an element gives the sort that its note names. Unless the quantity names an element, that atom can be of another element from one member to the next, as the one that binds comes first. Outside metals each face has its own zero, its vacuum level, so a change of binding energy between faces includes that of their potentials, and spectra wouldn't show it as it stands. Members can differ in their site and coverage, and their own records have the known errors."], "members": [{"member": "MoCl₅", "note": "2p3/2 of Cl, bonded to 3 Au of the surface; its sort is unchecked against measurements", "r²SCAN": 197.36, "RPBE": 197.47, "PBEsol": 197.53}, {"member": "MoO₂Cl₂", "note": "2p3/2 of Cl, bonded to 3 Au of the surface; its sort is unchecked against measurements", "r²SCAN": 197.45, "RPBE": 197.56, "PBEsol": 197.6}], "agreement": {"margin": 0.1, "all methods": {"on_each_member's_sign": {"agree": 2, "disagree": 0}, "on_each_pair's_order": {"agree": 0, "disagree": 0, "too_close_to_tell": 1}}, "RPBE against r²SCAN": {"on_each_member's_sign": {"agree": 2, "disagree": 0}, "on_each_pair's_order": {"agree": 0, "disagree": 0, "too_close_to_tell": 1}, "mean_difference": 0.11, "mean_absolute_difference_as_percent_of_the_mean_size": 0.1, "mean_absolute_difference_in_changes_between_members_as_percent_of_their_mean_size": null}, "PBEsol against r²SCAN": {"on_each_member's_sign": {"agree": 2, "disagree": 0}, "on_each_pair's_order": {"agree": 0, "disagree": 0, "too_close_to_tell": 1}, "mean_difference": 0.16, "mean_absolute_difference_as_percent_of_the_mean_size": 0.1, "mean_absolute_difference_in_changes_between_members_as_percent_of_their_mean_size": null}}}, {"quantity": "shift from the substrate's own line, of a surface atom that the species has changed, in eV", "methods_and_checks": ["Plane-wave PAW DFT in VASP 6.6.1, as the difference of total energies with and without a core hole, corrected on a surface for the hole's periodic images. Each functional takes the same structure, which r²SCAN+rVV10 in our DFT code relaxed, mostly from a learned potential's proposal. Each element's binding energies are tied to one measured line, so the functionals' agreement on their size shows little, and it's their changes between members that test them. The runs have a frozen core, and on our test molecules r²SCAN's 2p shifts of Al, Si, P and S were on average 6 to 7% larger than all-electron PySCF's, by up to 0.6 eV, and some metals' were off by as large a share or more. A small shift whose initial- and final-state parts nearly cancel can be off by a larger one. A member with unlike atoms of an element gives the sort that its note names. Unless the quantity names an element, that atom can be of another element from one member to the next, as the one that binds comes first. Outside metals each face has its own zero, its vacuum level, so a change of binding energy between faces includes that of their potentials, and spectra wouldn't show it as it stands. Members can differ in their site and coverage, and their own records have the known errors."], "members": [{"member": "MoCl₅", "note": "4f7/2 of surface Au bonded to 9 Au, and to Cl of the species; its sort is unchecked against measurements", "r²SCAN": -0.37, "RPBE": -0.36, "PBEsol": -0.34}, {"member": "MoO₂Cl₂", "note": "4f7/2 of surface Au bonded to 9 Au, and to Cl of the species; its sort is unchecked against measurements", "r²SCAN": -0.41, "RPBE": -0.39, "PBEsol": -0.38}], "agreement": {"margin": 0.1, "all methods": {"on_each_member's_sign": {"agree": 2, "disagree": 0}, "on_each_pair's_order": {"agree": 0, "disagree": 0, "too_close_to_tell": 1}}, "RPBE against r²SCAN": {"on_each_member's_sign": {"agree": 2, "disagree": 0}, "on_each_pair's_order": {"agree": 0, "disagree": 0, "too_close_to_tell": 1}, "mean_difference": 0.015, "mean_absolute_difference_as_percent_of_the_mean_size": 3.8, "mean_absolute_difference_in_changes_between_members_as_percent_of_their_mean_size": null}, "PBEsol against r²SCAN": {"on_each_member's_sign": {"agree": 2, "disagree": 0}, "on_each_pair's_order": {"agree": 0, "disagree": 0, "too_close_to_tell": 1}, "mean_difference": 0.03, "mean_absolute_difference_as_percent_of_the_mean_size": 7.7, "mean_absolute_difference_in_changes_between_members_as_percent_of_their_mean_size": null}}}]}